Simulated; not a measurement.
{"material": "amorphous Ge₂₃Se₃₉Te₃₈", "nominal_atomic_percent": {"Ge": 23.0, "Se": 39.0, "Te": 38.0}, "how_its_cells_were_made": "A learned potential (a NEP) cooled 6 melts of about 100 atoms (starting temperature 1200 K) at 0.7 K/ps, under 0.3 GPa, and another, PET-MAD, annealed them. VASP, in r²SCAN+rVV10 without spin, then relaxed each glass's atoms and volume at 0 K. The melts were cooled under a load, which was chosen to bring six trial glasses near their measured densities. So fast a quench leaves more disorder than a real glass has, and the composition may really crystallise or unmix.", "cell": "Number 5 of 6. One cell's values scatter about the glass's.", "atoms_in_the_cell": {"Ge": 23, "Se": 39, "Te": 38}, "structure": {"method": "A learned potential's quench, last relaxed in r²SCAN+rVV10 by our DFT code.", "cubic_cell_side_angstrom": 15.009, "positions_angstrom": {"Ge": [[5.83, 1.76, 10.8], [13.16, 3.65, 9.21], [9.97, 6.24, 1.67], [3.32, 6.45, 12.0], [13.54, 2.88, 12.76], [5.89, 7.37, 7.27], [1.49, 1.52, 3.59], [2.4, 5.24, 3.33], [8.12, 10.47, 13.51], [10.18, 2.87, 7.52], [9.48, 10.83, 10.08], [1.16, 4.57, 10.82], [4.44, 9.9, 12.59], [6.75, 12.96, 11.08], [5.42, 3.78, 13.47], [9.26, 0.46, 4.99], [8.16, 9.18, 2.44], [7.27, 13.01, 2.38], [8.79, 3.52, 14.73], [1.92, 13.68, 5.9], [6.66, 2.25, 6.94], [5.64, 5.25, 5.13], [3.38, 13.51, 2.63]], "Se": [[7.42, 6.75, 5.54], [7.1, 7.61, 9.33], [7.57, 0.19, 10.66], [1.04, 6.65, 1.96], [10.19, 9.74, 8.08], [2.79, 0.87, 5.48], [14.25, 1.79, 4.32], [4.47, 5.42, 7.16], [4.55, 6.22, 3.26], [1.51, 14.83, 1.98], [13.45, 3.99, 14.88], [2.7, 11.99, 4.32], [6.84, 3.88, 11.53], [4.27, 8.3, 10.82], [6.15, 9.29, 14.13], [9.12, 1.38, 13.78], [3.49, 4.69, 10.41], [10.41, 2.51, 5.2], [2.47, 3.15, 2.2], [6.54, 3.57, 0.55], [0.74, 2.53, 11.9], [0.17, 4.75, 8.69], [6.12, 2.96, 4.73], [8.06, 3.73, 8.16], [11.62, 4.73, 7.76], [9.02, 9.18, 11.73], [10.63, 7.0, 14.4], [1.42, 4.95, 5.49], [12.22, 4.2, 11.29], [11.02, 12.49, 10.69], [13.31, 1.36, 8.61], [7.49, 11.74, 9.19], [4.35, 5.82, 14.03], [7.95, 12.78, 13.13], [10.06, 3.88, 1.69], [5.41, 14.71, 3.2], [7.58, 0.09, 6.64], [7.73, 6.92, 1.79], [0.94, 6.49, 12.23]], "Te": [[13.86, 12.02, 2.81], [4.23, 12.36, 11.55], [11.18, 0.63, 0.09], [14.1, 10.89, 6.28], [4.2, 12.67, 0.35], [14.33, 13.65, 6.16], [14.77, 13.6, 10.55], [7.99, 11.86, 4.82], [4.26, 9.37, 6.68], [1.27, 9.58, 9.76], [2.03, 8.07, 7.59], [4.21, 1.46, 12.88], [14.19, 4.34, 4.45], [3.11, 12.88, 8.04], [9.51, 10.56, 0.68], [13.4, 10.3, 0.44], [1.99, 14.87, 9.57], [3.7, 9.6, 1.42], [11.47, 13.43, 2.74], [9.09, 5.45, 12.97], [4.58, 1.9, 8.49], [9.51, 7.34, 8.62], [5.3, 0.31, 0.5], [6.03, 10.03, 3.65], [13.21, 6.43, 14.17], [10.71, 13.32, 5.45], [2.31, 9.24, 13.94], [10.0, 9.47, 4.27], [11.78, 11.62, 13.03], [0.16, 12.43, 14.99], [10.86, 0.88, 9.04], [1.5, 8.93, 2.96], [0.96, 11.84, 12.36], [13.15, 9.29, 12.5], [13.71, 10.04, 8.85], [11.62, 7.26, 3.29], [12.94, 0.37, 13.0], [8.65, 0.41, 2.51]]}}, "density": {"method": "The volume that VASP's r²SCAN+rVV10 gave after the learned potential's quench.", "known_error": "It was about 4% under the measured density in 32 chalcogenide glasses and films.", "g_per_cm3": 4.71}, "thermal_conductivity": {"method": "Calculated by the harmonic theory of Allen and Feldman, in r²SCAN+rVV10 without spin, by our plane-wave PAW DFT code. That relaxed the cell's atoms again at its volume, to 0.003 eV/Å, and found its force constants by perturbation theory, at 300 eV and Γ. They were interpolated to 4×4×4 wavevectors, with the long-ranged forces of the Born charges. A mode's diffusivity sums its couplings to the others by the heat flux, and we gave that sum's delta function a Gaussian's standard deviation of 0.33 meV, which is four spacings of the lower half of the modes. The modes have Bose–Einstein statistics, and the structure is frozen at every temperature. Anharmonicity, the long free paths of sound waves, any electrons' heat and a film's interfaces are left out.", "known_error": "It usually reads low, and it failed its check on changes. For about 35 chalcogenide glasses and films at room temperature, it gave a median of about 0.75 of the measured value, and 0.6 to 1.15 for eight in ten. Most bulk selenides read about 0.7, as did Ge₂Sb₂Te₅, the best-measured film, while one laboratory's films and two Te-rich glasses mostly read high. It followed the changes among bulk Ge–Ga–Se glasses, but among like tellurides it did worse than assuming none. Other temperatures are unchecked, and many such glasses soften or crystallise below 600 K.", "at_300_k_w_per_m_k": 0.118, "along_x_y_and_z_at_300_k_w_per_m_k": [0.121, 0.122, 0.112], "by_temperature_w_per_m_k": {"100 K": 0.109, "150 K": 0.114, "200 K": 0.117, "250 K": 0.118, "300 K": 0.118, "400 K": 0.119, "500 K": 0.119, "600 K": 0.119}}, "dielectric_response": {"method": "Perturbation theory in r²SCAN+rVV10 by our DFT code, on one shifted k-point, with the ions' part from the harmonic modes at Γ. One soft mode can dominate that part in a cell.", "known_error": "These weren't checked against measurements, and defect levels in a quenched cell's gap can inflate them. In 99 chalcogenide cells the electronic constant was a median 6% above that of a method in VASP, and the static one 9%. In this cell, the program warned that the k-points may be too few for this response.", "electronic_dielectric_constant": 9.54, "static_dielectric_constant": 14.4, "mean_born_charges_e": {"Ge": 2.39, "Se": -1.34, "Te": -0.08}}, "run_times": ["r²SCAN+rVV10 relaxation, perturbation theory with a field and Allen–Feldman sums in our DFT code (100 atoms): 5,649 s on 16 vCPUs (Intel Xeon)."]}